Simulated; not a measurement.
{"formula": "CdFe2O4", "space_group": "Fd-3m", "property": "dielectric response", "method": {"name": "r²SCAN+U (U = 2.5 eV on Fe) finite displacements for the vibrations and the Born charges, by forces and Berry phases, and HSE06 perturbation theory for the electronic permittivity, at 0 K, in its magnetic order and averaged over that order's domains", "program": "dft", "known_error": "In our tests of this method on magnetic insulators in which HSE06 gave a value, most of them with a U, the electronic permittivity was typically 5% from the measured one (12 crystals, whose mean errors reached 10%), and the static one typically 7% (15, many measured at room temperature, whose mean errors reached 21%)."}, "notes": ["Perturbation theory here doesn't take r²SCAN with spin, so the electronic permittivity is HSE06's, on the same structure.", "The indices and the reflectance, at normal incidence, hold well below the gap and above the vibrations, and the polarisability is by Clausius and Mossotti's relation.", "Tensors have x along a and y in the plane of a and b, and a Born tensor is that of the atom at its site's listed position, with a row for each direction of the field.", "The listed frequencies are harmonic, at Γ and transverse, with each degenerate set given once. Stability away from Γ wasn't calculated.", "The remaining notes are on the crystal's structure and ground state.", "In our tests on oxides, the gap in r²SCAN with a U missed measured ones by 0.5 eV on average, and was about as often too wide as too narrow.", "r²SCAN+U can choose the wrong magnetic order, or give one to a crystal that really has none."], "caution": "The crystal's structure or ground state is in some doubt; see the notes after the results.", "values": {"static_permittivity": 16.3, "electronic_permittivity": 4.9, "ionic_permittivity": 11.4, "refractive_index": 2.21, "principal_refractive_indices": [2.214, 2.214, 2.214], "birefringence": 0.0, "reflectance_below_the_gap": 0.143, "electronic_polarisability_Å3_per_formula_unit": 11.2, "static_permittivity_tensor": [[16.3, 0, 0], [0, 16.3, 0], [0, 0, 16.3]], "electronic_permittivity_tensor": [[4.9, 0, 0], [0, 4.9, 0], [0, 0, 4.9]], "born_charges_e": [{"site": "Cd", "mean": 2.47}, {"site": "Fe", "mean": 3.61, "tensor": [[3.61, 0.72, 0.72], [0.72, 3.61, 0.72], [0.72, 0.72, 3.61]]}, {"site": "O", "mean": -2.42, "tensor": [[-2.42, -0.01, -0.01], [-0.01, -2.42, -0.01], [-0.01, -0.01, -2.42]]}], "infrared_active_frequencies_cm-1": [131, 297, 343, 523], "permittivity_that_each_adds": [0.23, 6.46, 4.27, 0.44], "other_optical_frequencies_cm-1": [127, 130, 206, 283, 316, 343, 399, 438, 452, 561, 640, 664], "highest_polar_longitudinal_frequency_cm-1": 620}, "measured": ["Measured: highest zone-centre phonon 644 cm⁻¹ (powder, Raman).", "Measured: refractive index 2.39 (at 589 nm)."], "structure": {"origin_choice": 2, "cell": {"a": 8.733}, "sites": [["Cd", "8a", 0.125, 0.125, 0.125], ["Fe", "16d", 0.5, 0.5, 0.5], ["O", "32e", 0.2673, 0.2673, 0.2673]], "relaxed_in": "r²SCAN+U (U = 2.5 eV on Fe)", "starting_structure": "a calculated one from the Materials Project"}, "ground_state": {"method": "r²SCAN+U", "program": "dft", "energy_above_hull_meV_per_atom": 15, "magnetic_order": "antiferromagnetic"}, "notes_on_the_results": {"notes": ["Of the 11.4 that the ions add to the mean permittivity, 6.46 comes from the vibration at 297 cm⁻¹ (kinetic energy 61% Fe and 31% O) and 4.27 from that at 343 cm⁻¹ (54% Fe and 43% O). The lowest vibration that adds 0.1 or more is at 131 cm⁻¹ (48% Cd, 38% Fe and 14% O), and adds 0.23. The polar vibrations' mean frequency, weighted by what each adds and taken over inverse squares, is 302 cm⁻¹.", "The lowest optical vibration's kinetic energy is 96% Cd, and the highest one's 100% O.", "The structure's symmetry forbids piezoelectricity.", "For comparison, the crystal was relaxed again and calculated wholly in PBEsol, with a U of 3.5 eV on Fe. Its volume there is 0.6% smaller. Its gap on the k-mesh is then 1.79 eV. That gives a mean electronic permittivity of 6.59 and a static one of 19.4, with the lowest vibration at 119 cm⁻¹. That relaxation, and any run in PBEsol with phonons or Berry phases, count in this record's times, but not in its values.", "The remaining notes are on the crystal's structure and ground state.", "In its magnetic order, a distortion strains the crystal by up to 0.5%, which is averaged out in the structure that is given."]}, "run_times": {"this_property": ["r²SCAN+U finite-difference Γ-point phonons with their ground state (28 atoms, 75 k-points, spin-polarised): 9.8 min on 16 vCPUs (Intel Xeon).", "r²SCAN+U single point with Berry-phase polarisation, 12 runs (28 atoms, 100 k-points, spin-polarised): 22 s to 2.6 min each on 16 vCPUs (Intel Xeon), summing to 17 min.", "HSE06 single point (28 atoms, 18 k-points, spin-polarised): 49 s on 16 vCPUs (Intel Xeon).", "HSE06 DFPT permittivity and Born charges with their ground state (28 atoms, 18 k-points, further k-points of its own for the field's response, spin-polarised): 10 min on 32 vCPUs (Intel Xeon).", "PBEsol+U single point, 2 runs (28 atoms, spin-polarised): 13 s (36 k-points) and 52 s (108 k-points) on 4 vCPUs (AMD EPYC).", "PBEsol+U relaxation (28 atoms, 36 k-points, spin-polarised, 5 steps): 12 s on 16 vCPUs (AMD EPYC).", "PBEsol+U single point with band energies, 3 runs (28 atoms, 108 k-points, spin-polarised): from 16 s (bands at 6 k-points) to 31 s (bands at 43 k-points) on 16 vCPUs (AMD EPYC), summing to 66 s.", "PBEsol+U DFPT Γ-point phonons, permittivity and Born charges with their ground state (28 atoms, 54 k-points, further k-points of its own for the field's response, spin-polarised): 2.4 min on 16 vCPUs (AMD EPYC).", "Together these used 14 vCPU-hours."]}}